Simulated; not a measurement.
{"property": "core-level binding energies and their shifts (XPS)", "surface": "bare Ru(0001)", "species": "SiH2(NEt2)2 (bis(diethylamino)silane), adsorbed whole. 1 of its H is bonded to 1 Ru of the surface.", "structure_from": "r²SCAN+rVV10 in our DFT code relaxed it, after a search with a learned potential. It's the lowest structure found in which the adsorbate stays whole, but the search also met a lower product of a reaction. In that functional it lies at -1.58 eV from the clean slab and the free adsorbate.", "series": ["Core levels after adsorption of the disubstituted silanes, SiH2X2, on bare Ru(0001), changing the group X", "Core levels after adsorption of SiH2(NEt2)2 on the close-packed faces of bare metals, changing the metal", "Core levels after adsorption of SiH2(NEt2)2 on the metals, nitrides and oxides that meet in selective deposition, changing the surface", "Core levels after adsorption of SiH2(NEt2)2 on Ru(0001), changing how the surface is ended"], "slab": "The slab was cut from the bulk crystal, with 4 atomic layers. The lowest 2 are held at the bulk's places. Its pattern was then repeated in a wider cell. Here its cell has 100 Ru, Si, 22 H, 8 C and 2 N in all, on 1.57 nm², which makes 0.63 of the added species per nm².", "definition": "A binding energy is the energy that takes one electron out of that atom's core shell, with the other electrons relaxed and the nuclei held, as in the main line of an X-ray photoelectron spectrum (XPS). It counts from the Fermi level. For a shift from a gas, the clean face's work function is added. A shift is this line less the other, so that a positive one is a higher binding energy. Its initial-state part is the change in the depth of the shell's Kohn–Sham level without a hole, and its final-state part is the rest, which is negative where the hole is better screened. Satellites, multiplets and vibrations are left out.", "method": "Plane-wave PAW DFT in VASP 6.6.1, in r²SCAN, RPBE and PBEsol, all on that one structure, with a cutoff of 450 eV, real-space projectors, Gaussian smearing of 0.15 eV, a shifted 3×3 mesh, and the Coulomb kernel cut off across the vacuum. The PAW files are Ru, Si_GW, H, C and N_GW. Each energy is the difference of two self-consistent total energies, with and without the hole (ΔSCF). The hole is spherical and has no spin, and the rest of the core is frozen. The runs have no spin. The electron goes to the Fermi level. Our own classical correction, for a charge and its mirror image with the calculated dipole, takes out the repulsion of the hole's periodic images. Charges are Bader's, from critic2, and count the hole's own. They're only a rough guide to a shift, since a hole makes its atom's basin swell, and the border between two atoms of one element moves easily. So a species' gain of Bader electrons overstates what the hole draws from the slab, most of all where its atom is bonded to the surface. A bond here is a distance within about 0.4 Å of the sum of two covalent radii.", "scale": "The calculation gives only differences, so each functional is made to match one measured line of each element, which no shift depends on: Si 2p3/2 at 107.1 eV in SiH4 gas (our estimate from the 107.3 eV that Ozaki et al., 2016 give for Si 2p, which we take for the doublet's centre); N 1s at 405.52 eV in NH3 gas (as given by Jana and Herbert, 2023); C 1s at 290.84 eV in CH4 gas (as given by Wang and Chong, 2025); Ru 3d5/2 at 280 eV from the Fermi level in ruthenium (as given by the X-Ray Data Booklet).", "known_errors": "Our lab check was on faces of metals, clean and with atoms or small molecules. r²SCAN missed 19 measured shifts of the substrate's own top atoms by 0.07 eV on average, or 20% of their mean size (RPBE by 0.06 eV and PBEsol by 0.06 eV), and by 0.1 at most, and had the right sign in 15 of the 15 of 0.2 eV or more. It missed 34 binding energies by 0.20 eV on average, or 0.05% (RPBE by 0.26 eV and PBEsol by 0.27 eV), and by 0.7 at most. In a change of those from one species or surface to another it missed by 0.29 eV, or 23% of the changes' mean size. That met our own marks. It had no case like this one, with such a species on this sort of substrate, so these values' errors may be larger. On the molecules by which we chose the PAW files, r²SCAN's shifts differed on average from those of all-electron PySCF, whose whole core relaxes, by 0.18 eV for Si (7%; 6 molecules; 0.11 eV in the final-state part alone), 0.04 eV for N (1%; 8 molecules; 0.02 eV in the final-state part alone), 0.05 eV for C (1%; 10 molecules; 0.03 eV in the final-state part alone) and 0.34 eV for Ru (5%; 3 molecules; 0.07 eV in the final-state part alone). In tests on Al, Cu or Ru, a line moved by 0.02 eV on average and 0.07 at most with the holes twice as far apart, at the same coverage (6 holes, in PBEsol); by 0.01 eV on average and 0.02 at most with a finer k-mesh (6 holes, in PBEsol); by 0.04 eV on average and 0.14 at most with a cutoff of 600 eV and exact projectors (6 holes, in r²SCAN). At the top of a tall species the holes' distance moved one by 0.11 eV. No thicker slab of a metal was tested. No shift of a surface species from a free molecule was checked against measurements, and such a one also has the error of the face's vacuum level. The lines are for this coverage, and include the field of the species in the other cells. In three PBEsol tests outside metals, a quarter of the coverage moved a line by 0.14 to 0.37 eV, or 14 to 27% of the species' change to the vacuum level. A line also depends on its structure: bonds 0.02 Å shorter moved one molecule's Hf 4f by 0.22 eV.", "substrate": {"about": "Its own lines are of a hole in a supercell of 96 atoms of the bulk crystal, at the slab's calculated lattice. The scales' crystals have lattices of their own, so even a pure metal's line can differ a little from the one that sets its scale.", "binding_energy_eV": {"Ru 3d5/2": {"r²SCAN": 279.99, "RPBE": 280.0, "PBEsol": 279.99}}, "clean_face's_work_function_eV": {"r²SCAN": 5.05, "RPBE": 4.87, "PBEsol": 5.17}, "work_function_with_the_species_in_r²SCAN_eV": 4.11}, "lines": [{"line": "Si 2p3/2", "atom": "Si1", "which_is": "Si in SiH2(NEt2)2, bonded to 2 H and 2 N", "atoms_like_it_with_itself": 1, "bond_lengths_ang": {"H": [1.48, 1.48], "N": [1.72, 1.74]}, "height_over_the_clean_face's_outermost_heavy_atom_ang": 4.6, "doubt": "The hole draws much of an electron from the slab, although it lies over 4 Å above the surface. That state may be weak in a spectrum, whose main line would then lie higher.", "binding_energy_eV": {"r²SCAN": 101.14, "RPBE": 101.11, "PBEsol": 100.97}, "shifts": [{"from": "free SiH2(NEt2)2's Si bonded to 2 H and 2 N", "eV": {"r²SCAN": 0.07, "RPBE": -0.05, "PBEsol": 0.08}, "initial-state_part_in_r²SCAN_eV": 1.68, "final-state_part_in_r²SCAN_eV": -1.61}], "in_r²SCAN": {"bader_charge_without_and_with_the_hole_e": [2.85, 2.42], "species'_gain_of_bader_electrons_with_the_hole": 0.44, "correction_for_the_hole's_images_already_included_eV": -0.1}}, {"line": "N 1s", "atom": "N2", "which_is": "N in SiH2(NEt2)2, bonded to 2 C and Si", "atoms_like_it_with_itself": 2, "bond_lengths_ang": {"C": [1.44, 1.46], "Si": [1.72]}, "height_over_the_clean_face's_outermost_heavy_atom_ang": 3.9, "binding_energy_eV": {"r²SCAN": 398.34, "RPBE": 398.35, "PBEsol": 398.38}, "shifts": [{"from": "free SiH2(NEt2)2's N bonded to 2 C and Si", "eV": {"r²SCAN": -0.15, "RPBE": -0.27, "PBEsol": -0.15}, "initial-state_part_in_r²SCAN_eV": 1.68, "final-state_part_in_r²SCAN_eV": -1.83}], "in_r²SCAN": {"bader_charge_without_and_with_the_hole_e": [-1.56, -1.35], "species'_gain_of_bader_electrons_with_the_hole": 0.41, "range_of_the_like_atoms'_initial-state_shifts_from_this_one_eV": [0.0, 0.27], "correction_for_the_hole's_images_already_included_eV": -0.07}}, {"line": "C 1s", "atom": "C3", "which_is": "C in SiH2(NEt2)2, bonded to 2 H, N and C", "atoms_like_it_with_itself": 4, "bond_lengths_ang": {"H": [1.09, 1.14], "N": [1.44], "C": [1.52]}, "height_over_the_clean_face's_outermost_heavy_atom_ang": 3.1, "binding_energy_eV": {"r²SCAN": 285.15, "RPBE": 285.13, "PBEsol": 285.06}, "shifts": [{"from": "free SiH2(NEt2)2's C bonded to 2 H, N and C", "eV": {"r²SCAN": -0.96, "RPBE": -1.09, "PBEsol": -0.95}, "initial-state_part_in_r²SCAN_eV": 1.6, "final-state_part_in_r²SCAN_eV": -2.56}], "in_r²SCAN": {"bader_charge_without_and_with_the_hole_e": [0.41, -0.72], "species'_gain_of_bader_electrons_with_the_hole": 0.45, "range_of_the_like_atoms'_initial-state_shifts_from_this_one_eV": [-0.29, 0.17], "correction_for_the_hole's_images_already_included_eV": -0.03}}, {"line": "C 1s", "atom": "C4", "which_is": "C in SiH2(NEt2)2, bonded to 3 H and C", "atoms_like_it_with_itself": 4, "bond_lengths_ang": {"H": [1.09, 1.09, 1.1], "C": [1.52]}, "height_over_the_clean_face's_outermost_heavy_atom_ang": 3.2, "binding_energy_eV": {"r²SCAN": 284.19, "RPBE": 284.19, "PBEsol": 284.08}, "shifts": [{"from": "free SiH2(NEt2)2's C bonded to 3 H and C", "eV": {"r²SCAN": -0.97, "RPBE": -1.1, "PBEsol": -0.98}, "initial-state_part_in_r²SCAN_eV": 1.26, "final-state_part_in_r²SCAN_eV": -2.23}], "in_r²SCAN": {"bader_charge_without_and_with_the_hole_e": [-0.04, -1.14], "species'_gain_of_bader_electrons_with_the_hole": 0.38, "range_of_the_like_atoms'_initial-state_shifts_from_this_one_eV": [-0.07, 0.11], "correction_for_the_hole's_images_already_included_eV": -0.04}}, {"line": "Ru 3d5/2", "atom": "Ru5", "which_is": "surface Ru bonded to H and 9 Ru", "atoms_like_it_with_itself": 1, "bond_lengths_ang": {"H": [1.97], "Ru": "2.58 to 2.73"}, "height_over_the_clean_face's_outermost_heavy_atom_ang": 0.0, "binding_energy_eV": {"r²SCAN": 279.66, "RPBE": 279.66, "PBEsol": 279.69}, "shifts": [{"from": "the substrate's own line", "eV": {"r²SCAN": -0.33, "RPBE": -0.34, "PBEsol": -0.3}, "initial-state_part_in_r²SCAN_eV": -0.28, "final-state_part_in_r²SCAN_eV": -0.05}], "in_r²SCAN": {"bader_charge_without_and_with_the_hole_e": [-0.04, -0.31], "correction_for_the_hole's_images_already_included_eV": 0.0}}], "agreement_of_the_functionals": {"shifts_whose_sign_they_agree_on": 4, "shifts_whose_sign_they_disagree_on": 0, "other_shifts_within_0.1_eV_of_zero_in_one_or_more": 1, "their_mean_span": "0.11 eV, or 22% of the shifts' mean size"}, "clean_face's_top_atoms'_binding_energies_in_r²SCAN_eV": ["Ru bonded to 9 Ru, 0.0 Å deep: 279.65", "Ru bonded to 12 Ru, 2.0 Å deep: 280.16"], "structure": {"about": "In Å, with z along the outward normal. The atoms with lines are numbered, and the rest of the species and the slab's nearest atoms follow.", "cell_ang": [[13.485, 0.0, 0.0], [-6.743, 11.678, 0.0], [0.0, 0.0, 23.0]], "atoms": ["Si1 0.00 0.00 0.00", "N2 -1.45 0.69 -0.63", "C3 -1.41 1.86 -1.46", "C4 -3.71 -0.08 -1.36", "Ru5 2.24 -0.44 -4.56", "H -0.44 -0.73 1.21", "H 0.93 1.11 0.29", "C -0.76 -2.84 -0.99", "C 0.65 -2.41 -1.34", "N 1.00 -1.07 -0.94", "C 2.27 -0.63 -1.45", "C 3.46 -1.50 -1.15", "H -0.91 -2.87 0.09", "H -1.49 -2.16 -1.44", "H -0.95 -3.84 -1.39", "H 1.38 -3.14 -0.97", "H 0.76 -2.47 -2.47", "H 2.18 -0.56 -2.59", "H 2.45 0.40 -1.14", "H 3.40 -2.48 -1.64", "H 3.56 -1.66 -0.07", "H 4.37 -1.02 -1.52", "C -2.77 0.22 -0.20", "C -2.18 3.06 -0.93", "H -3.25 -0.79 -2.06", "H -3.97 0.83 -1.91", "H -4.64 -0.52 -1.01", "H -3.24 0.95 0.46", "H -2.62 -0.69 0.39", "H -0.37 2.13 -1.64", "H -1.83 1.61 -2.49", "H -3.26 2.88 -0.90", "H -1.84 3.33 0.07", "H -2.02 3.91 -1.60", "Ru -1.81 1.88 -4.55", "Ru 0.88 -2.80 -4.55", "Ru -3.16 -0.47 -4.56", "Ru 3.59 0.33 -6.62", "Ru 2.24 -2.02 -6.62", "Ru 0.88 0.32 -6.63", "Ru 0.89 1.89 -4.58", "Ru 3.59 1.89 -4.57", "Ru -0.47 -0.46 -4.58", "Ru 4.95 -0.45 -4.57", "Ru 3.60 -2.81 -4.57", "Ru 8.96 1.89 -4.57", "Ru 10.32 4.22 -4.57", "Ru -1.82 -2.80 -4.57", "Ru -0.45 4.23 -4.57", "Ru -4.51 -2.80 -4.57", "Ru -0.47 -5.14 -4.57", "Ru 7.62 -0.46 -4.57"]}, "run_times": ["the ground state of a slab in VASP, in PBEsol and then RPBE and then r²SCAN (133 atoms): 5,911 s on 16 vCPUs (AMD EPYC).", "a core hole of a slab in VASP, in PBEsol and then RPBE and then r²SCAN, 5 runs (133 atoms): 4,104 to 6,706 s each on 16 vCPUs (AMD EPYC, Intel Xeon)."]}